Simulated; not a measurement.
{"material": "amorphous La₅₅Al₂₅Nb₂₀ oxide", "family": "optical oxide films and glasses", "design": {"base": "La", "second": "Nb", "second_percent": 20, "third": "Al", "third_percent": 25, "fourth": null, "fourth_percent": 0}, "nominal_atomic_percent": {"Al": 9.26, "La": 20.37, "Nb": 7.41, "O": 62.96}, "method": "One cell of this glass, which learned potentials quenched from the melt and DFT then relaxed. One cell's values scatter about the glass's. Springs kept the hot anions from pairing. So fast a quench leaves more disorder than a real glass has, and the composition may really crystallise or unmix. VASP then calculated the cells in r²SCAN+rVV10 at one k-point, without spin. A cell counts as relaxed if no force is over 0.15 eV/Å. A learned potential proposes how the ions follow a strain or a field, and directions in which it slides are pinned. That can leave one cell's modulus a fifth too high. The moduli are Voigt's averages, an upper bound. Neighbours are counted within 1.32 times the cation's usual distance to its three nearest anions, and their means are over the cations. The mean bond length averages each kind of bond's median. The formation energy is from the elements' crystals and molecules, whose runs had their own cutoff and k-meshes, with no correction. The electrons' responses are plain r²SCAN's. The spectrum is of independent electrons on a finer mesh, with the empty bands raised by HSE06's shift. Tauc's line is fitted where α is 30,000 to 200,000 per cm, and no gap is given where it ends well below the cells' lowest transitions. The index is at 633 nm, from ε∞ in a finite field, with that spectrum's dispersion.", "check_against_measurements": {"summary": "Against measurements on dense films and bulk glasses of oxides and oxynitrides, this method's mean error, and its root-mean-square error in a change, were: density 1% low and 5% (45 cases); Young's modulus 18% low and 21% (29 cases); index 1% high and 3% (34 cases); dielectric constant κ 3% low and 37% (76 cases); Tauc gap 13% low and 23% (31 cases, and 1 with no value). Over amorphous materials of all sorts, they were 1% high and 2% for 50 bond lengths, and 1% high and 13% for 53 coordination numbers. No formation energy or thermal conductivity was compared.", "properties": {"density": {"bar": "met", "least_change_taken_as_resolved": "12%"}, "Young's modulus": {"bar": "missed, with an error in a change of 21% (23% among films), against a bar of 11% and 64% for predicting no change", "least_change_taken_as_resolved": "26%"}, "refractive index": {"bar": "missed, with an error in a change of 4.1% among films, against a bar of 3.5% and 19% for predicting no change", "least_change_taken_as_resolved": "7%"}, "dielectric constant κ": {"bar": "missed, with an error in a change of 37% (45% among films), against a bar of 15% and 90% for predicting no change", "least_change_taken_as_resolved": "57%"}, "Tauc gap": {"bar": "missed, with an error in a change of 23%, against a bar of 9% and 39% for predicting no change", "least_change_taken_as_resolved": "26%"}, "mean bond length": {"bar": "missed, with an error in a change of 2.7% among films, against a bar of 2% and 22% for predicting no change", "least_change_taken_as_resolved": "4%"}, "mean coordination number": {"bar": "missed, with an error in a change of 13% (15% among films), against a bar of 10% and 69% for predicting no change", "least_change_taken_as_resolved": "17%"}}}, "known_limit": "In the comparison with measurements, five of nine films with much La or Zr had a calculated κ of 1.6 to 1.8 times the measured one, though two of LaLuO₃ had a third too little. So a rise in κ that comes from adding either may not be real.", "atoms_in_the_cell": {"Al": 9, "La": 21, "Nb": 8, "O": 65}, "density_g_per_cm3": 5.3, "youngs_modulus_gpa": 86.279, "mean_coordination": 6.158, "mean_bond_length_angstrom": 2.279, "formation_energy_ev_per_atom": -3.467, "static_dielectric_constant": 18.72, "refractive_index": 1.992, "tauc_gap_ev": 4.787, "bulk_modulus_gpa": 78.837, "shear_modulus_gpa": 32.741, "electronic_dielectric_constant": 3.842, "hse06_gap_between_levels_at_gamma_ev": 4.453, "failures": [], "structure_from_the_learned_potential": {"cubic_cell_side_angstrom": 11.588, "positions_angstrom": {"Al": [[6.449, 1.876, 1.908], [8.774, 0.308, 9.664], [5.453, 5.521, 4.584], [0.459, 7.565, 7.919], [5.671, 4.75, 0.474], [7.597, 6.175, 9.799], [7.434, 9.17, 11.071], [6.131, 1.438, 8.07], [0.256, 10.543, 9.176]], "La": [[8.046, 7.088, 2.412], [5.129, 5.186, 8.253], [5.105, 10.115, 1.491], [9.089, 6.863, 6.568], [3.17, 7.777, 10.08], [2.314, 9.623, 6.691], [11.259, 5.184, 2.964], [10.535, 11.566, 6.394], [3.335, 3.1, 2.116], [2.342, 6.141, 5.661], [2.937, 6.848, 2.201], [8.934, 10.92, 1.598], [8.691, 3.862, 0.548], [10.725, 6.724, 10.726], [5.879, 9.543, 8.436], [1.374, 10.509, 1.21], [2.207, 2.037, 7.222], [8.086, 2.265, 4.589], [8.728, 3.569, 8.37], [0.118, 2.052, 10.669], [11.123, 8.645, 4.031]], "Nb": [[5.162, 8.304, 5.109], [3.246, 0.101, 9.927], [10.984, 1.752, 2.615], [11.055, 3.346, 5.995], [7.877, 9.811, 4.998], [2.148, 0.413, 4.317], [1.994, 4.787, 11.251], [4.819, 2.839, 5.191]], "O": [[2.18, 7.117, 7.883], [9.827, 5.948, 1.226], [8.446, 10.606, 10.827], [3.416, 8.145, 4.459], [3.137, 5.177, 9.819], [6.506, 3.097, 8.407], [7.404, 8.989, 1.206], [5.069, 7.473, 8.864], [8.09, 7.794, 10.216], [1.119, 6.897, 3.634], [0.446, 8.044, 6.227], [10.313, 11.383, 8.946], [1.194, 11.152, 10.544], [9.943, 0.523, 3.586], [8.993, 5.14, 10.2], [9.196, 1.973, 10.254], [3.126, 11.155, 3.01], [0.273, 4.486, 10.537], [9.627, 4.566, 6.309], [10.348, 3.132, 3.985], [8.163, 2.238, 2.229], [2.136, 2.918, 0.108], [1.484, 6.686, 11.518], [6.581, 0.192, 1.558], [6.351, 4.137, 5.175], [2.225, 1.608, 9.42], [3.315, 9.975, 9.051], [0.068, 3.052, 7.759], [4.728, 0.67, 8.834], [0.566, 1.617, 5.518], [4.021, 5.215, 0.819], [7.872, 11.576, 5.372], [6.063, 9.585, 4.001], [6.237, 5.3, 10.492], [0.415, 8.798, 9.2], [3.14, 2.241, 4.451], [1.714, 4.824, 1.826], [10.662, 6.606, 8.301], [4.615, 9.426, 6.508], [3.645, 0.057, 0.108], [6.061, 6.928, 3.78], [5.752, 9.556, 10.738], [0.778, 4.498, 5.282], [3.11, 8.817, 0.93], [3.038, 0.158, 5.935], [0.904, 10.601, 4.696], [5.649, 2.989, 0.82], [7.461, 0.356, 8.476], [7.051, 8.487, 6.192], [0.958, 11.189, 7.68], [7.523, 5.808, 8.066], [8.773, 9.382, 3.43], [11.123, 9.392, 1.772], [9.656, 6.745, 4.185], [4.87, 6.467, 6.002], [4.025, 4.786, 3.898], [9.489, 2.016, 6.452], [1.246, 1.468, 2.767], [5.669, 1.621, 6.3], [3.834, 3.767, 6.596], [7.01, 5.235, 1.514], [10.823, 3.201, 1.368], [5.646, 2.18, 3.486], [10.929, 0.625, 1.021], [9.524, 9.396, 5.942]]}}, "structure_relaxed_by_dft": {"cubic_cell_side_angstrom": 11.57, "positions_angstrom": {"Al": [[6.436, 1.884, 1.887], [8.746, 0.319, 9.652], [5.463, 5.509, 4.554], [0.487, 7.524, 7.927], [5.652, 4.734, 0.447], [7.578, 6.208, 9.769], [7.38, 9.167, 11.071], [6.128, 1.434, 8.027], [0.262, 10.516, 9.187]], "La": [[8.025, 7.07, 2.408], [5.132, 5.177, 8.22], [5.072, 10.13, 1.547], [9.125, 6.866, 6.56], [3.256, 7.782, 10.107], [2.304, 9.593, 6.697], [11.242, 5.158, 2.961], [10.511, 11.539, 6.42], [3.331, 3.057, 2.094], [2.347, 6.115, 5.666], [2.925, 6.832, 2.193], [8.901, 10.9, 1.599], [8.669, 3.862, 0.518], [10.727, 6.711, 10.714], [5.879, 9.597, 8.437], [1.367, 10.55, 1.224], [2.221, 2.061, 7.2], [8.053, 2.248, 4.585], [8.724, 3.602, 8.352], [0.115, 2.06, 10.608], [11.108, 8.627, 4.021]], "Nb": [[5.161, 8.286, 5.122], [3.259, 0.118, 9.931], [10.934, 1.746, 2.579], [11.036, 3.319, 5.991], [7.865, 9.795, 5.006], [2.123, 0.411, 4.338], [2.016, 4.777, 11.223], [4.799, 2.845, 5.157]], "O": [[2.221, 7.133, 7.877], [9.817, 5.955, 1.229], [8.365, 10.619, 10.817], [3.411, 8.135, 4.466], [3.157, 5.135, 9.782], [6.505, 3.092, 8.369], [7.355, 8.965, 1.221], [5.117, 7.469, 8.847], [8.077, 7.821, 10.199], [1.112, 6.869, 3.627], [0.431, 7.966, 6.222], [10.301, 11.365, 8.974], [1.214, 11.15, 10.534], [9.897, 0.516, 3.567], [8.972, 5.165, 10.183], [9.168, 1.996, 10.216], [3.117, 11.166, 3.003], [0.284, 4.483, 10.506], [9.635, 4.568, 6.299], [10.339, 3.123, 3.989], [8.149, 2.248, 2.213], [2.133, 2.9, 0.092], [1.523, 6.678, 11.502], [6.586, 0.196, 1.563], [6.361, 4.123, 5.145], [2.243, 1.617, 9.39], [3.303, 9.966, 9.065], [0.044, 2.998, 7.771], [4.749, 0.645, 8.817], [0.572, 1.592, 5.498], [4.006, 5.221, 0.782], [7.853, 11.562, 5.388], [6.049, 9.591, 4.021], [6.235, 5.301, 10.462], [0.408, 8.77, 9.195], [3.108, 2.234, 4.442], [1.719, 4.791, 1.81], [10.674, 6.56, 8.315], [4.602, 9.391, 6.533], [3.662, 0.122, 0.138], [6.029, 6.93, 3.744], [5.684, 9.519, 10.74], [0.81, 4.454, 5.31], [3.109, 8.82, 0.953], [3.04, 0.146, 5.936], [0.89, 10.56, 4.702], [5.619, 2.977, 0.79], [7.453, 0.337, 8.437], [7.052, 8.459, 6.197], [0.96, 11.166, 7.692], [7.535, 5.821, 8.037], [8.752, 9.353, 3.43], [11.125, 9.396, 1.77], [9.629, 6.711, 4.176], [4.881, 6.441, 5.98], [4.025, 4.759, 3.896], [9.465, 2.011, 6.435], [1.211, 1.433, 2.742], [5.643, 1.616, 6.27], [3.817, 3.775, 6.582], [6.981, 5.216, 1.505], [10.788, 3.21, 1.351], [5.601, 2.173, 3.443], [10.867, 0.637, 0.979], [9.526, 9.387, 5.946]]}}, "run_times": ["melt and quench on the learned potential PET-MAD-S 1.6 (with VASP's single points, to correct its pressure), 6 runs (97 to 103 atoms): 8,057 to 10,759 s each on 4 vCPUs (AMD EPYC).", "r²SCAN+rVV10 relaxation in VASP, 6 runs (97 to 103 atoms): 531 to 1,052 s each on 16 vCPUs (AMD EPYC).", "r²SCAN response to a field in VASP, 4 runs (97 to 103 atoms): 2,350 to 5,128 s each on 16 vCPUs (AMD EPYC, Intel Xeon).", "r²SCAN+rVV10 force constants in VASP, 4 runs (97 to 103 atoms): 511 to 2,888 s each on 16 vCPUs (AMD EPYC, Intel Xeon).", "r²SCAN+rVV10 elastic constants in VASP, 6 runs (97 to 103 atoms): 1,731 to 3,404 s each on 16 vCPUs (AMD EPYC, Intel Xeon).", "HSE06 levels in VASP, 4 runs (97 to 103 atoms): 301 to 640 s each on 16 vCPUs (AMD EPYC, Intel Xeon).", "r²SCAN optical spectrum in VASP, 4 runs (97 to 103 atoms): 939 to 1,480 s each on 16 vCPUs (AMD EPYC, Intel Xeon)."]}